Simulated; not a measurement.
{"formula": "Au8InAl2", "space_group": "C2/m", "property": "orbital make-up of the electronic states", "method": {"name": "r²SCAN, with Löwdin's projections of the states", "program": "our DFT code", "known_error": "In our tests on 61 crystals, our DFT code and VASP agreed within 0.05 eV on a centre and 1 point on a share nine times in ten, but another choice of orbitals often changes a share by 10 to 60% of itself, and typically moves a centre by 0.1 eV, or by 0.3 for an early metal's d and 0.7 for a metal's p."}, "notes": ["Our DFT code projects the states on free atoms' orbitals, made orthogonal by Löwdin's method, and our own script averages over energy, so counts and shares are approximate.", "A shell's centre is the mean energy of the middle 80% of its filled states, over all its element's atoms, and its marks are the means around their 10% and 90% points. Its count includes its share of the bonds, so a formally empty shell has one too.", "Energies are from the Fermi level, and states are counted down to −12 eV, or −17 for In 5s, In 5p and Al 3p. A shell may have gaps between its marks, so its centre is a mean and needn't be a level. Weight in a distant band can pull a mark far out, and the centre too.", "Densities of states are of both spins, and are converged to about 5%, except beside narrow peaks and in dips. Those at the Fermi level are averaged over about 0.1 eV, so beside a steep edge they take in its tail.", "These states are calculated without spin–orbit coupling, which would split Au 5d and In 5p."], "caution": "Some of these results are doubtful; see the notes after them.", "structure": {"cell": {"a": 15.702, "b": 3.896, "c": 6.622, "beta": 106.53}, "sites": [["Au", "4i", 0.0927, 0, 0.4521], ["Au", "4i", 0.1777, 0, 0.9352], ["Au", "4i", 0.3273, 0, 0.7404], ["Au", "4i", 0.4536, 0, 0.2669], ["In", "2a", 0, 0, 0], ["Al", "4i", 0.2919, 0, 0.3336]], "relaxed_in": "r²SCAN", "starting_structure": "a calculated one from the Alexandria database"}, "values": {"filled_shells": {"Au 5d": {"electrons_per_atom": 9.7, "centre_eV": -5.06, "lower_mark_eV": -6.8, "upper_mark_eV": -3.3}, "In 5s": {"electrons_per_atom": 1.4, "centre_eV": -5.96, "lower_mark_eV": -8.8, "upper_mark_eV": -1.1}, "In 5p": {"electrons_per_atom": 2.4, "centre_eV": -4.0, "lower_mark_eV": -7.6, "upper_mark_eV": -0.6}, "Al 3p": {"electrons_per_atom": 2.5, "centre_eV": -4.66, "lower_mark_eV": -8.2, "upper_mark_eV": -0.8}}, "states_at_the_fermi_level_per_eV_per_atom": 0.23, "mean_states_per_eV_per_atom_in_ranges_from_the_fermi_level": {"−1.5 to 0 eV": 0.27, "−0.3 to 0 eV": 0.23, "0 to 0.3 eV": 0.23, "0 to 1.5 eV": 0.29}, "shares_at_the_fermi_level_percent": {"Al 3p": 21, "Au 5d": 21, "In 5p": 13, "In 5s": 4, "the rest": 40}, "states_at_the_fermi_level_per_eV_per_atom_of_its_element": {"Au 5d": 0.066, "In 5s": 0.11, "In 5p": 0.34, "Al 3p": 0.27}}, "ground_state": {"method": "r²SCAN", "program": "our DFT code", "energy_above_hull_meV_per_atom": 23, "magnetic_order": "none"}, "notes_on_the_results": {"notes": ["Within 1.5 eV of the Fermi level the density of states, per eV and atom and averaged over about 0.1 eV, is highest (0.34) at +1.25 eV. Within 1.5 eV of the Fermi level it is lowest (0.22) at +0.05 eV.", "The rest of the states lies in shells that aren't named, such as most elements' outer s, or in no orbital, as between the atoms. At the Fermi level it is so large that the named shells are a poor description. Most metals' empty p shells aren't projected on, so their neighbours' counts and shares take in part of that weight."]}, "run_times": {"this_property": ["Our DFT code, r²SCAN single point with density of states (11 atoms, 600 k-points, 3,179-point k-mesh for the density of states): 93 s on 16 vCPUs (AMD EPYC)."]}}